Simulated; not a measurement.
{"formula": "CaHf(AsO4)2", "space_group": "I-4m2", "property": "orbital make-up of the electronic states", "method": {"name": "r²SCAN, with Löwdin's projections of the states", "program": "our DFT code", "known_error": "In our tests on 61 crystals, our DFT code and VASP agreed within 0.05 eV on a centre and 1 point on a share nine times in ten, but another choice of orbitals often changes a share by 10 to 60% of itself, and typically moves a centre by 0.1 eV, or by 0.3 for an early metal's d and 0.7 for a metal's p."}, "notes": ["Our DFT code projects the states on free atoms' orbitals, made orthogonal by Löwdin's method, and our own script averages over energy, so counts and shares are approximate.", "A shell's centre is the mean energy of the middle 80% of its filled states, over all its element's atoms, and its marks are the means around their 10% and 90% points. Its count includes its share of the bonds, so a formally empty shell has one too.", "What a shell has below the lowest energy that is counted, as in the 2s bands of N, O and F, is left out, so its count can be short.", "Energies are from the valence-band top, and states are counted down to −12 eV, or −17 for As 4s. A shell may have gaps between its marks, so its centre is a mean and needn't be a level. Weight in a distant band can pull a mark far out, and the centre too.", "The shares of the highest filled and the lowest empty state are means over any states that are degenerate with them. Those within 0.3 eV can differ, since a flatter band nearby can outweigh that state.", "The rest of the states lies in shells that aren't named, such as most elements' outer s, or in no orbital, as between the atoms. At the lowest empty state it is so large that the named shells are a poor description. Most metals' empty p shells aren't projected on, so their neighbours' counts and shares take in part of that weight.", "The empty d shell of Ca is projected on for the shares, and not for the counts.", "The d shell of Ca is wide enough to take in part of the neighbours' states, so its weight in the filled states can be too high.", "These states are calculated without spin–orbit coupling, which would split Hf 5d.", "The remaining notes are on the crystal's structure and ground state.", "The gap in r²SCAN is typically 20 to 30% too narrow, by our tests."], "structure": {"cell": {"a": 6.919, "c": 6.136}, "sites": [["Ca", "2a", 0, 0, 0], ["Hf", "2c", 0, 0.5, 0.25], ["As", "2b", 0, 0, 0.5], ["As", "2d", 0, 0.5, 0.75], ["O", "8i", 0.1926, 0, 0.6694], ["O", "8i", 0.3236, 0, 0.0608]], "relaxed_in": "r²SCAN", "starting_structure": "a calculated one from the Alexandria database"}, "values": {"filled_shells": {"Hf 5d": {"electrons_per_atom": 1.6, "centre_eV": -3.33, "lower_mark_eV": -6.1, "upper_mark_eV": -1.2}, "As 4s": {"electrons_per_atom": 0.5, "centre_eV": -8.12, "lower_mark_eV": -8.8, "upper_mark_eV": -7.1}, "As 4p": {"electrons_per_atom": 1.2, "centre_eV": -4.54, "lower_mark_eV": -5.4, "upper_mark_eV": -2.7}, "O 2p": {"electrons_per_atom": 5.0, "centre_eV": -2.14, "lower_mark_eV": -5.5, "upper_mark_eV": -0.4}}, "shares_within_0.3_eV_of_the_valence_band_top_percent": {"O 2p": 98, "the rest": 1}, "shares_within_0.3_eV_of_the_conduction_band_bottom_percent": {"As 4s": 29, "O 2p": 19, "Hf 5d": 13, "the rest": 38}, "shares_of_the_highest_filled_state_percent": {"O 2p": 99, "the rest": 1}, "shares_of_the_lowest_empty_state_percent": {"As 4s": 29, "O 2p": 17, "Hf 5d": 12, "the rest": 42}}, "ground_state": {"method": "r²SCAN", "program": "our DFT code", "energy_above_hull_meV_per_atom": 19, "magnetic_order": "none"}, "run_times": {"this_property": ["Our DFT code, r²SCAN single point with density of states, 2 runs (12 atoms, 6×6×6 k-mesh, 12×12×12 k-mesh for the density of states): 18 to 20 s each on 16 vCPUs (AMD EPYC).", "Of these, the runs added for the analysis of the shells (methods run: r²SCAN) used 4.8 vCPU-minutes.", "Of these, the runs added for the analysis of the band edges (methods run: r²SCAN) used 5.3 vCPU-minutes.", "A calculation may also rest on runs that weren't added for it."]}}